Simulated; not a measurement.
{"fragment": "CH2C(O)CHCC", "formula": "C5H3O", "face": "RuAl(110)", "about": "Part of a network of reactions for the thermal atomic layer deposition of RuAl on itself. The slab was cut from the crystal at rev-vdW-DF2's lattice (a = 2.993 Å), and is 6.3 Å thick, with its lowest 50% of atoms held and Al and Ru outermost. In rev-vdW-DF2 its surface energy is 42% above that of the lowest face that was tried, (100), at chemical potentials midway between those of the film's equilibria with its two neighbouring solids. In rev-vdW-DF2's tests of this slab with Cl, CO and an adatom, a finer k-mesh than the energies' moved an energy of adsorption by up to 0.007 eV (0.4%), a wider cell (where the site was the same) by 0.01 eV (0.6%), and more held layers by 0.05 eV (2.7%), where the percentages are of those energies' mean size. The clean slab has no moment in rev-vdW-DF2, but r²SCAN+rVV10 has a magnetic state that is 1 meV an atom lower, which isn't used.", "method": "Plane-wave PAW DFT. rev-vdW-DF2 made the structures and vibrations, from starts that learned potentials proposed, and r²SCAN+rVV10, optB88-vdW and RPBE are single points on those structures. optB88-vdW is close kin to rev-vdW-DF2, so their agreement shows little, and RPBE has no dispersion, so it binds large fragments too weakly. A star marks what is adsorbed. Each fragment is alone in its cell on a clean face, where a film that grows is crowded and rough. Energies are electronic, with no zero-point energy unless they say so. The slab is Al32Ru32, with its lowest 32 atoms held, in a cell of 1.01 nm² by 22.5 Å, with a dipole correction. Its k-mesh is 2×2 shifted for structures and 3×3 for energies, which are extrapolated from a Gaussian smearing of 0.2 eV. Each energy had a search for lower electronic states. rev-vdW-DF2's also tested for a magnet, and the other methods have spin only where it found one. Free molecules and solids were relaxed in rev-vdW-DF2 too, in cells and meshes of their own, and each method has one cutoff for them and the slab. Atoms count as bonded within 1.22 times the sum of their covalent radii plus 0.1 Å, and hollows of different stacking aren't told apart. Wavenumbers are with the slab held still, so by the reduced mass the stretch of a bond to one of its atoms is too low, by up to about half where that atom is much the lighter.", "search": "The learned potential PET-MAD relaxed 112 starts, which were made by docking it at random sites. It then tried 96 changes to the lowest. Another learned potential relaxed 144 more starts. DFT relaxed 2 of the proposed structures.", "known_errors": ["Against 9 binding energies of H, O and small molecules on Ru, Rh and Ir, derived from measurements, the mean absolute error was 0.33 eV (29% of the mean size) in rev-vdW-DF2, 0.49 (43%) in r²SCAN+rVV10, 0.33 (29%) in optB88-vdW and 0.29 (25%) in RPBE. In rev-vdW-DF2, all of them were too strong. RPBE's error is mostly that of NH₃ and two alkanes, which it binds too weakly or not at all. In rev-vdW-DF2, 7 differences between them of over 0.2 eV (0.61 on average) were 25% off, and 100% had the right sign. So rev-vdW-DF2 missed our pass mark (0.2 eV and 25%, with differences under 50% off and 85% right in sign). Trends between faces are barely tested. No measured case had a halogen, a precursor or a large ligand, or was on Mo or a compound.", "A random 75 early fragments were searched again, about three times as hard and from another seed. In rev-vdW-DF2 that found a state over 0.1 eV lower (3% of a mean formation energy) in 6 of them, by at most 0.8 eV. The larger ones among them had had about 50 to 65 starts on PET-MAD, where later ones have 112."], "formation_energy_eV": {"reaction": "5 CH4(g) + H2O(g) → CH2C(O)CHCC* + 9.5 H2(g)", "rev-vdW-DF2": 5.25, "r²SCAN+rVV10": 5.72, "optB88-vdW": 5.31, "RPBE": 7.37, "range": "2.12 eV, 36% of their mean size (0.47 eV without RPBE)", "signs": "agree"}, "in_rev-vdW-DF2": {"bonded": "C to 1 Al and 2 Ru; C to 1 Al and 1 Ru (×2); C to 1 Ru (×2); O to 1 Al and 1 Ru", "bonds_to_the_slab_Å": {"C1–Ru(s)": [1.94, 2.09], "C1–Al(s)": [2.19], "C2–Ru(s)": [2.12], "C2–Al(s)": [2.23], "C3–Ru(s)": [2.46], "C3–Al(s)": [2.51], "C5–Ru(s)": [2.14], "C6–Ru(s)": [2.27], "O9–Al(s)": [1.89], "O9–Ru(s)": [2.29]}, "own_bonds_Å": {"C1–C2": 1.35, "C2–C3": 1.44, "C3–H4": 1.1, "C3–C5": 1.44, "C5–C6": 1.43, "C6–H7": 1.09, "C6–H8": 1.09, "C5–O9": 1.37}, "bader_charge_e": -1.99, "bader_charges_e": {"C1": -0.62, "C2": -0.44, "C3": -0.13, "H4": 0.07, "C5": 0.46, "C6": -0.17, "H7": 0.05, "H8": 0.04, "O9": -1.23}, "work_function_eV": {"clean": 4.91, "with_it": 4.62}, "d_band_centre_of_the_bonded_atoms_when_clean_eV": -0.83, "largest_move_of_a_slab_atom_Å": 0.24, "wavenumbers_cm-1": "162 181 238 282 309 341 362 408 469 481 520 594 650 723 801 845 913 939 1058 1218 1273 1372 1439 1458 3011 3027 3096", "poses_and_their_eV_above_it_on_the_structures_mesh": [["C to 1 Al and 2 Ru; C to 1 Al and 1 Ru (×2); C to 1 Ru (×2); O to 1 Al and 1 Ru", 0.0], ["C to 2 Al and 1 Ru; C to 1 Al and 1 Ru; C to 1 Ru (×3); O to 1 Al and 1 Ru", 0.26]], "structure_Å": "C1 0.00 0.00 1.29; C2 0.01 -1.32 1.60; C3 1.06 -2.20 2.03; H4 1.86 -1.76 2.64; C5 1.00 -3.64 1.99; C6 2.19 -4.38 2.25; H7 2.97 -3.90 2.85; H8 2.08 -5.45 2.42; O9 -0.15 -4.26 1.59; Al(s) 1.37 -0.97 -0.13; Ru(s) -1.41 -0.95 0.07; Ru(s) 0.32 1.49 0.09; Ru(s) 2.14 -3.42 0.19; Al(s) -0.75 -3.37 0.03; Ru(s) 0.27 -5.85 0.00"}, "run_times": ["a search for a fragment's poses with the learned potential PET-MAD (73 atoms): 383 s on 16 vCPUs (Intel Xeon).", "relaxations with a learned potential, and not DFT (73 atoms): 18 s on one shared H100.", "rev-vdW-DF2 relaxation of a slab, 3 runs (64 to 73 atoms): 22 to 81 s each on 16 vCPUs (AMD EPYC, Intel Xeon).", "rev-vdW-DF2 single point on a slab, with a search for lower electronic states, 3 runs (64 to 73 atoms): 40 to 566 s each on 16 vCPUs (AMD EPYC, Intel Xeon).", "r²SCAN+rVV10 single point on a slab, with a search for lower electronic states, 2 runs (64 to 73 atoms): 60 to 82 s each on 16 vCPUs (AMD EPYC).", "optB88-vdW single point on a slab, with a search for lower electronic states, 2 runs (64 to 73 atoms): 61 to 108 s each on 16 vCPUs (Intel Xeon).", "RPBE single point on a slab, with a search for lower electronic states, 2 runs (64 to 73 atoms): 22 to 25 s each on 16 vCPUs (AMD EPYC, Intel Xeon).", "rev-vdW-DF2 force constants of an adsorbate by finite differences in the DFT code, 2 runs (73 atoms): 252 to 266 s each on 16 vCPUs (AMD EPYC)."]}